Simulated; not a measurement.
{"material": "amorphous SiO₂/largely crystalline HfO₂ with an oxide layer of 50% Sm and 50% Te", "family": "dipole layers between amorphous silica and largely crystalline hafnia", "design": {"dopant": "Sm", "codopant": "Te", "share": 50}, "added_cations_1e14_per_cm2": {"Sm": 3.63, "Te": 3.63}, "method": "Learned potentials made this structure. NEP89 quenched the two films, and PET-MAD relaxed them, and then, with every mass set to 25 u, melted the middle of the stack at 5000 K, held it at 3200 K for 4.5 ps, cooled it to 1400 K in 9 ps and then to 100 K, and relaxed it. r²SCAN in our DFT code at 500 eV (PAW, Γ point, dipole correction) then relaxed it for up to 12 steps, towards 0.12 eV/Å. Atoms tagged 0 stayed where the potentials put them, and those tagged 2 moved as one body. The undoped stacks' and crystalline oxides' values were calculated beforehand in our DFT code, with the same PAW files. A threshold shift is the vacuum step of a blank, which is the same stack with a layer of HfO₂, less this stack's. The learned potential is poor for open 4f shells, so it melted Y in place of Sm, and only the DFT relaxation tells the two apart. There Sm is trivalent, with its 4f electrons held in the core, so their levels are left out of the gap.", "check_against_measurements": "This method missed its check: for six elements, differences between mean shifts were 0.32 V off, where 0.25 was allowed and predicting no change gives 0.44. That supports a large change's direction, and not its size. The other quantities are unchecked. No measured shift was compared for Sm. No measured shift was compared for Te.", "limits": "There is no silicon channel, gate metal or fixed charge, and the layer was put at the interface by hand. The potentials have no explicit long-range electrostatics. PET-MAD's energies favour large dipoles more than r²SCAN's do, so it probably exaggerates differences between layers. The slab's free faces can set its gap. The melt's height is fixed by an assumed volume for each oxide, which the added thickness mostly repeats.", "note": "This is one small glass. Its step scatters from glass to glass by 0.6 to 1.2 V, depending on the layer, so only the mean of many is a prediction. A state's shares are as our DFT code divides it among the atoms, and another division would give other shares.", "caution": "Some of these results are doubtful; see the notes after them.", "zero_of_the_shifts": "The blank only adds HfO₂ to HfO₂, which should shift nothing, yet its vacuum step lies 0.26 ± 0.05 V from that of the stack with no layer, for an unknown cause. So the zero of these shifts is unsure by about that much, and those from the blank were mostly more negative than the measured ones.", "threshold_shift_of_all_cells_V": {"mean": -0.492, "standard_error": 0.078, "cells": 128, "mean_from_the_stack_with_no_layer": -0.228}, "r2SCAN": {"vacuum_step_hafnia_less_silica_eV": 0.259, "slab_gap_eV": 2.892, "highest_filled_state_shares": {"Si": 0.0, "O": 0.77, "Hf": 0.05, "Sm": 0.0, "Te": 0.18}, "lowest_empty_state_shares": {"Si": 0.03, "O": 0.47, "Hf": 0.02, "Sm": 0.01, "Te": 0.46}, "threshold_shift_V": -1.655, "largest_force_left_eV_per_angstrom": 0.066, "dopants": {"Sm": {"effective_coordination_number": 5.39, "oxygen_bond_angstrom": 2.306, "share_of_its_oxygens_on_Si": 0.16, "share_of_its_oxygens_on_Hf": 0.79}, "Te": {"effective_coordination_number": 3.1, "oxygen_bond_angstrom": 1.915, "share_of_its_oxygens_on_Si": 0.23, "share_of_its_oxygens_on_Hf": 0.69}}, "Si_O_Si_bridges": 45, "oxygens_on_one_Si": 6, "O_O_bonds": 0}, "structure_from_the_learned_potentials": {"cell_angstrom": [10.5, 10.5, 30.0], "elements": "Si O O Si O O O O O O O O O O Si O O O O Si O Si O Si O O O Si O O Si O Si Si O O O O O Si O O Si Si Si Si Si O O O O O O Si Si O O O Si Si Si Si O O O O O O Si Si O O O O Hf O O Hf Hf O O Hf O O O O O Hf Hf O O Hf Hf O O Hf O O O O O Hf O O O Hf Hf Hf O O Hf O O O Hf O O O O O O O O Hf O Hf Hf Hf Hf O O O O O O O O Hf Hf Hf Hf O O O Sm O Te O O Sm Te O O Te O O O Te O O Sm O O O Sm O", "tags": "1001111100110100100000001010110110011001000101000001100100111100111110012212212222211111122211212111212122211212122211221122112121112212122211111111111111111111111111", "positions_angstrom": [[5.429, 5.168, 10.034], [6.033, 1.217, 6.471], [3.886, 8.082, 8.787], [0.389, 6.586, 13.795], [3.752, 3.075, 12.626], [10.25, 5.435, 12.808], [10.188, 0.555, 9.984], [6.724, 4.317, 10.586], [4.447, 2.524, 8.198], [1.002, 2.716, 5.434], [1.056, 6.016, 15.131], [7.39, 1.839, 11.045], [8.086, 0.843, 8.157], [1.584, 7.732, 9.984], [3.244, 1.565, 8.727], [6.092, 9.52, 8.003], [9.816, 7.727, 14.11], [9.304, 9.105, 8.206], [6.905, 5.936, 6.2], [1.547, 9.244, 6.038], [5.449, 5.414, 8.45], [9.769, 4.477, 8.667], [0.288, 3.91, 7.567], [2.596, 6.413, 6.161], [9.215, 0.286, 12.441], [10.462, 9.365, 5.759], [7.964, 9.882, 10.402], [6.982, 0.121, 7.173], [3.464, 8.314, 11.734], [4.025, 4.446, 10.439], [2.14, 1.703, 6.049], [9.238, 3.511, 11.632], [5.022, 8.029, 11.437], [4.805, 9.402, 8.974], [7.857, 9.764, 6.105], [8.744, 3.292, 9.16], [1.508, 7.17, 12.72], [8.753, 5.523, 7.977], [1.642, 5.239, 5.563], [3.015, 3.401, 11.163], [5.622, 3.816, 6.298], [9.032, 7.354, 6.142], [8.516, 5.862, 6.413], [7.73, 0.386, 11.664], [4.952, 2.414, 6.647], [0.142, 0.374, 11.558], [9.152, 8.893, 6.571], [4.192, 6.049, 6.142], [2.104, 0.169, 5.497], [2.278, 7.878, 5.456], [9.487, 4.816, 5.552], [2.91, 2.051, 10.239], [1.041, 9.542, 11.692], [5.515, 5.344, 6.814], [2.284, 7.912, 8.538], [5.385, 9.292, 10.472], [2.138, 6.531, 7.716], [2.01, 1.713, 7.685], [8.926, 10.358, 9.169], [1.869, 8.154, 11.532], [0.016, 4.54, 11.518], [8.001, 3.271, 10.598], [3.814, 0.082, 8.565], [1.738, 9.137, 7.642], [10.392, 5.161, 9.998], [1.027, 1.541, 12.263], [5.395, 6.6, 10.789], [4.687, 9.679, 14.469], [6.14, 9.356, 13.786], [0.465, 4.179, 5.977], [3.65, 2.209, 5.7], [5.881, 8.076, 12.805], [7.234, 10.1, 24.499], [1.986, 3.089, 24.517], [2.421, 1.825, 17.064], [1.986, 10.094, 24.504], [4.429, 6.586, 24.566], [2.142, 8.477, 20.404], [5.858, 3.09, 23.025], [9.673, 3.093, 24.563], [7.233, 3.097, 24.493], [0.613, 10.095, 23.033], [9.675, 6.596, 24.556], [4.19, 6.159, 17.346], [0.949, 10.4, 14.403], [8.964, 1.35, 18.868], [5.389, 9.721, 17.074], [4.894, 2.923, 19.122], [7.51, 8.234, 20.493], [1.986, 6.596, 24.515], [4.429, 3.084, 24.56], [0.615, 3.096, 23.042], [2.43, 4.796, 20.502], [6.1, 2.957, 20.852], [9.998, 4.844, 22.747], [4.917, 10.091, 19.255], [2.022, 8.342, 22.553], [0.82, 10.126, 20.867], [6.137, 10.031, 20.905], [6.171, 1.213, 18.944], [7.27, 8.344, 22.548], [10.191, 6.596, 19.342], [9.996, 8.346, 22.741], [0.82, 6.65, 20.968], [2.025, 4.847, 22.56], [8.528, 8.345, 24.13], [3.278, 1.337, 24.138], [7.576, 1.327, 20.389], [0.793, 8.339, 18.887], [7.272, 4.852, 22.544], [2.188, 1.26, 20.415], [4.429, 10.087, 24.563], [9.301, 9.714, 16.909], [9.675, 10.095, 24.556], [8.525, 1.344, 24.127], [7.269, 1.345, 22.541], [2.305, 2.241, 14.963], [6.018, 6.741, 20.896], [9.997, 1.348, 22.743], [4.742, 1.338, 22.742], [3.25, 6.777, 20.664], [3.36, 2.907, 20.563], [4.747, 4.841, 22.75], [3.278, 8.336, 24.139], [6.31, 4.03, 18.1], [4.676, 6.789, 19.273], [8.525, 4.844, 24.13], [5.592, 4.938, 16.527], [5.859, 10.09, 23.03], [0.924, 3.106, 20.774], [3.842, 5.165, 14.896], [8.678, 6.46, 20.827], [2.022, 1.349, 22.553], [4.745, 8.338, 22.748], [1.092, 1.038, 18.625], [7.235, 6.596, 24.509], [5.998, 3.748, 14.702], [0.616, 6.595, 23.038], [5.864, 6.591, 23.036], [3.281, 4.838, 24.143], [9.955, 10.031, 18.83], [8.766, 8.014, 18.795], [6.174, 8.311, 18.938], [3.636, 1.203, 18.711], [10.24, 3.1, 18.88], [1.567, 4.017, 11.48], [7.62, 4.771, 20.318], [2.808, 10.432, 16.289], [3.784, 3.328, 17.221], [7.382, 8.378, 17.022], [3.926, 8.974, 16.176], [1.03, 3.226, 17.079], [6.618, 0.051, 12.765], [4.85, 4.533, 13.473], [9.049, 4.984, 18.79], [4.252, 4.846, 19.576], [3.411, 10.119, 20.691], [2.313, 0.908, 13.678], [3.572, 8.506, 18.752], [8.656, 3.201, 20.67], [9.508, 9.656, 14.739], [8.623, 9.972, 20.43], [6.776, 6.444, 16.369], [7.292, 9.175, 14.869], [2.219, 5.052, 16.64], [1.33, 5.282, 18.807]]}, "structure_after_r2SCAN": {"cell_angstrom": [10.5, 10.5, 30.0], "elements": "Si O O Si O O O O O O O O O O Si O O O O Si O Si O Si O O O Si O O Si O Si Si O O O O O Si O O Si Si Si Si Si O O O O O O Si Si O O O Si Si Si Si O O O O O O Si Si O O O O Hf O O Hf Hf O O Hf O O O O O Hf Hf O O Hf Hf O O Hf O O O O O Hf O O O Hf Hf Hf O O Hf O O O Hf O O O O O O O O Hf O Hf Hf Hf Hf O O O O O O O O Hf Hf Hf Hf O O O Sm O Te O O Sm Te O O Te O O O Te O O Sm O O O Sm O", "tags": "1001111100110100100000001010110110011001000101000001100100111100111110012212212222211111122211212111212122211212122211221122112121112212122211111111111111111111111111", "positions_angstrom": [[5.426, 5.154, 10.035], [6.033, 1.217, 6.471], [3.886, 8.082, 8.787], [0.347, 6.523, 13.797], [3.756, 2.988, 12.578], [10.209, 5.369, 12.811], [10.152, 0.595, 9.959], [6.731, 4.305, 10.557], [4.447, 2.524, 8.198], [1.002, 2.716, 5.434], [1.129, 5.93, 15.048], [7.369, 1.823, 11.013], [8.086, 0.843, 8.157], [1.568, 7.685, 9.956], [3.244, 1.565, 8.727], [6.092, 9.52, 8.003], [9.736, 7.596, 14.209], [9.304, 9.105, 8.206], [6.905, 5.936, 6.2], [1.547, 9.244, 6.038], [5.449, 5.414, 8.45], [9.769, 4.477, 8.667], [0.288, 3.91, 7.567], [2.596, 6.413, 6.161], [9.202, 0.283, 12.4], [10.462, 9.365, 5.759], [7.939, 9.867, 10.386], [6.982, 0.121, 7.173], [3.418, 8.246, 11.738], [4.027, 4.42, 10.427], [2.14, 1.703, 6.049], [9.242, 3.454, 11.6], [4.984, 8.006, 11.437], [4.805, 9.402, 8.974], [7.857, 9.764, 6.105], [8.74, 3.285, 9.13], [1.358, 7.19, 12.666], [8.753, 5.523, 7.977], [1.642, 5.239, 5.563], [3.013, 3.381, 11.155], [5.622, 3.816, 6.298], [9.032, 7.354, 6.142], [8.516, 5.862, 6.413], [7.71, 0.373, 11.652], [4.952, 2.414, 6.647], [0.125, 0.383, 11.525], [9.152, 8.893, 6.571], [4.192, 6.049, 6.142], [2.104, 0.169, 5.497], [2.278, 7.878, 5.456], [9.487, 4.816, 5.552], [2.88, 2.041, 10.222], [1.039, 9.557, 11.541], [5.515, 5.344, 6.814], [2.284, 7.912, 8.538], [5.343, 9.285, 10.484], [2.138, 6.531, 7.716], [2.01, 1.713, 7.685], [8.913, 10.356, 9.17], [1.821, 8.137, 11.499], [0.012, 4.498, 11.52], [7.998, 3.248, 10.569], [3.814, 0.082, 8.565], [1.738, 9.137, 7.642], [10.385, 5.137, 10.005], [1.021, 1.516, 12.262], [5.377, 6.582, 10.787], [4.622, 9.659, 14.447], [6.094, 9.36, 13.771], [0.465, 4.179, 5.977], [3.65, 2.209, 5.7], [5.847, 8.074, 12.793], [7.097, 9.834, 24.478], [1.849, 2.823, 24.496], [2.39, 1.549, 17.01], [1.849, 9.828, 24.484], [4.292, 6.32, 24.545], [2.069, 8.202, 20.394], [5.722, 2.823, 23.004], [9.536, 2.827, 24.542], [7.096, 2.83, 24.472], [0.476, 9.828, 23.012], [9.538, 6.33, 24.536], [4.297, 5.961, 17.273], [1.137, 10.122, 14.192], [8.84, 1.054, 18.868], [5.268, 9.464, 17.023], [4.796, 2.667, 19.099], [7.395, 8.01, 20.488], [1.849, 6.33, 24.494], [4.293, 2.818, 24.54], [0.478, 2.83, 23.021], [2.294, 4.532, 20.485], [5.971, 2.686, 20.826], [9.862, 4.578, 22.726], [4.806, 9.823, 19.22], [1.885, 8.076, 22.532], [0.704, 9.866, 20.813], [6.012, 9.759, 20.869], [6.07, 0.938, 18.912], [7.133, 8.078, 22.527], [10.094, 6.353, 19.341], [9.86, 8.079, 22.72], [0.717, 6.351, 20.948], [1.888, 4.58, 22.539], [8.391, 8.078, 24.109], [3.141, 1.071, 24.117], [7.446, 1.072, 20.381], [0.728, 8.054, 18.879], [7.135, 4.586, 22.523], [2.084, 1.02, 20.395], [4.292, 9.82, 24.542], [9.32, 9.504, 16.943], [9.538, 9.828, 24.535], [8.388, 1.078, 24.106], [7.132, 1.079, 22.52], [2.443, 1.928, 14.893], [5.896, 6.503, 20.873], [9.861, 1.081, 22.722], [4.605, 1.071, 22.72], [3.149, 6.49, 20.659], [3.261, 2.657, 20.55], [4.61, 4.574, 22.729], [3.141, 8.07, 24.118], [6.248, 3.736, 18.077], [4.589, 6.52, 19.274], [8.388, 4.578, 24.109], [5.629, 4.661, 16.494], [5.723, 9.824, 23.01], [0.812, 2.848, 20.737], [3.965, 5.016, 14.814], [8.561, 6.215, 20.83], [1.885, 1.083, 22.532], [4.609, 8.072, 22.727], [1.01, 0.8, 18.591], [7.098, 6.329, 24.488], [5.972, 3.372, 14.692], [0.479, 6.329, 23.017], [5.728, 6.324, 23.014], [3.144, 4.571, 24.122], [9.889, 9.784, 18.929], [8.708, 7.824, 18.833], [6.099, 8.049, 18.893], [3.548, 0.959, 18.685], [10.126, 2.86, 18.769], [1.573, 4.009, 11.479], [7.531, 4.546, 20.329], [2.635, 10.071, 16.385], [3.745, 3.048, 17.144], [7.36, 8.083, 16.956], [3.85, 8.749, 16.072], [0.999, 2.933, 16.925], [6.581, 0.053, 12.743], [4.983, 4.309, 13.457], [8.902, 4.792, 18.765], [4.053, 4.586, 19.439], [3.302, 9.866, 20.654], [2.416, 0.74, 13.497], [3.488, 8.207, 18.756], [8.528, 2.954, 20.634], [9.553, 9.633, 14.789], [8.518, 9.736, 20.498], [6.896, 6.07, 16.227], [7.245, 9.134, 14.837], [2.215, 4.848, 16.634], [1.191, 5.007, 18.768]]}, "notes_on_the_results": {"known_limit": "Where our DFT code holds a lanthanide's 4f shell in the core, it uses pslibrary's PAW files with an added f projector. That projector was set by agreement with VASP, so a repeat in VASP isn't wholly independent. "}, "run_times": ["melt and quench of 2 cells with the learned potential PET-MAD, 64 runs (166 atoms): 2,149 to 7,914 s each on 4 vCPUs (AMD EPYC, Intel Xeon).", "r²SCAN relaxation in our DFT code, 128 runs (166 atoms): 129 to 959 s each on 16 vCPUs (AMD EPYC, Intel Xeon).", "HSE06 single point in our DFT code, 4 runs (166 atoms): 522 to 1,186 s each on 16 vCPUs (AMD EPYC, Intel Xeon)."]}